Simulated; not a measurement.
{"formula": "KNaIrF6", "space_group": "P312", "property": "magnetic ground state among collinear orders", "method": {"name": "r²SCAN", "program": "The DFT code, and the DFT code for spin–orbit coupling, in r²SCAN's locally collinear form", "known_error": "On insulators without a U in our tests, it told rightly whether a magnet has a net moment or is an antiferromagnet in 124 of 135, missed measured ordered moments by 0.4 μB on average, and gave an order to 9 of 22 that really have none. Its competing phases and elements may have used any of our builds. Put on one zero, their energies agreed within 0.13 meV per atom in nine of ten, but about one magnetic run in fifty ended in another state."}, "notes": ["The moments are spins alone, and a site's is that within a sphere whose radius is about 0.4 of its atom's shortest bond. That holds only a third to three quarters of a 4d or 5d ion's spin.", "The values with spin–orbit coupling rest on a further run, with no atom moved and the spins started along c. All the others leave it out.", "The magnetic orders were compared without spin–orbit coupling, which is strong on Ir, and can change which is lowest."], "caution": "Some of these results are doubtful; see the notes after them.", "values": {"magnetic_order": "ferromagnetic", "kind_of_order_is_decided_in_this_method": false, "net_moment_μB_per_formula_unit": 1.0, "magnetisation_T": 0.076, "site_moments_μB": {"Ir": 0.53, "F": 0.04}, "with_spin_orbit": {"sizes_of_spin_moments_μB": {"Ir": 0.07}, "net_spin_moment_μB_per_formula_unit": 0.15}, "without_it_on_the_same_k_points": {"sizes_of_spin_moments_μB": {"Ir": 0.53}, "net_spin_moment_μB_per_formula_unit": 1.0}, "list_of_orders": [{"order": "spins opposed in all of the Ir–Ir pairs at 5.50 Å and 2/3 at 5.66 Å", "energy_meV_per_magnetic_atom": -0.3}, {"order": "spins opposed in all of the Ir–Ir pairs at 5.50 Å and none at 5.66 Å", "energy_meV_per_magnetic_atom": -0.2}, {"order": "spins opposed in none of the Ir–Ir pairs at 5.50 Å and 2/3 at 5.66 Å", "energy_meV_per_magnetic_atom": -0.1}, {"order": "parallel spins", "energy_meV_per_magnetic_atom": 0}]}, "structure": {"cell": {"a": 5.664, "c": 5.499}, "sites": [["K", "1a", 0, 0, 0], ["Na", "1d", "1/3", "2/3", 0.5], ["Ir", "1f", "2/3", "1/3", 0.5], ["F", "6l", 0.3858, 0.046, 0.6995]], "relaxed_in": "r²SCAN", "starting_structure": "a calculated one from the Alexandria database"}, "ground_state": {"method": "r²SCAN", "program": "The DFT code, and the DFT code for spin–orbit coupling, in r²SCAN's locally collinear form", "energy_above_hull_meV_per_atom": 22}, "notes_on_the_results": {"notes": ["By their coarse meshes of k-points, the list's energies can be several meV off.", "The lowest orders that were compared lie within 1 meV per magnetic atom of each other, so in this method the crystal would order only below about 10 K, if at all, unless other pairs of spins couple more strongly.", "The magnetic order is undecided, since the lowest states are too close to rank with confidence. One of them has opposed spins and no net moment, and the values are for another.", "No state is clearly lower than this one, of those found from five collinear starts. The list's distances and energies, per Ir, are from rougher runs with fewer k-points, on the structure relaxed from parallel spins. With the full k-points, and relaxed only where that promised a gain, the best other state lies 0.3 meV per Ir lower. That is so slight that parallel spins are shown by convention. The gap depends on the order: in r²SCAN and on the same k-points, another state, with opposed spins and no net moment, has a gap that is 0.09 eV wider. The list leaves out the state without moments, which lies at +338.", "Without a U, the gap in r²SCAN of a compound with moments on an open d shell can be several times too narrow.", "The two runs' gaps are 0.86 eV with the coupling and 0.55 eV without it, and the gap that is given adds that change to the ground state's own.", "With spin–orbit coupling, Ir's spin density can point many ways within each atom, and r²SCAN has no unique form for that. The run with it takes the locally collinear form, which follows the spin's direction at each point. The gap and Ir's spin can depend strongly on that choice, and on the code. The projected form, which is the DFT code's default and takes only the spin along one axis, tends to give narrower gaps, and the multicollinear form wider ones. None is known to be the most accurate.", "The integral of the spin density's size, whatever its direction, is 1.08 μB per formula unit with the coupling and 1.08 without it."]}}